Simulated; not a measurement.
{"formula": "Ca3Ga2Al9", "space_group": "Immm", "property": "plasma frequency and Fermi velocity", "method": {"name": "r²SCAN", "program": "The DFT code and BoltzTraP2 26.3.1", "known_error": "In our tests on 28 metals, its plasma frequencies missed the measured ones by 13% in the median and were mostly too high, most of all in the magnets Fe and FeSn, at 1.7 and 2.6 times the measured."}, "notes": ["BoltzTraP2 interpolated the bands from 901 irreducible k-points. The sums over the Fermi surface are at 300 K, without spin–orbit coupling. The plasma frequency is Drude's, unscreened. All electrons are taken to have one mean free path λ, which isn't calculated. Correlations that make electrons heavier are left out."], "values": {"plasma_frequency_eV": 4.55, "rms_fermi_velocity_1e5_m_per_s": 7.18, "resistivity_times_mean_free_path_1e-16_ohm_m2": 18.5, "lowest_plasma_frequency_eV": 3.79, "highest_plasma_frequency_eV": 5.14, "resistivity_times_mean_free_path_along_best_axis_1e-16_ohm_m2": 14.6, "resistivity_times_mean_free_path_along_worst_axis_1e-16_ohm_m2": 24.5}, "structure": {"cell": {"a": 4.484, "b": 10.069, "c": 12.491}, "sites": [["Ca", "2a", 0, 0, 0], ["Ca", "4i", 0, 0, 0.3075], ["Ga", "4h", 0, 0.1937, 0.5], ["Al", "2d", 0.5, 0, 0.5], ["Al", "8l", 0, 0.2757, 0.1433], ["Al", "8l", 0, 0.3695, 0.3455]], "relaxed_in": "r²SCAN", "starting_structure": "a calculated one from the Alexandria database"}, "ground_state": {"method": "r²SCAN", "program": "dft", "energy_above_hull_meV_per_atom": 65, "magnetic_order": "none"}, "notes_on_the_results": {"notes": ["The plasma frequency is 5.14 eV along a, 4.61 along c and 3.79 along b, with a root mean square of 4.55. On their own k-mesh, these sums have 0.31 states per eV and atom at the Fermi level.", "The resistivity times λ is 14.6 × 10⁻¹⁶ Ω m² along a, 18.9 along c and 24.5 along b, with a harmonic mean of 18.5."]}, "run_times": {"this_property": ["r²SCAN single point with band energies, 7 runs (14 atoms, 160 k-points): from 7 s (bands at 54 k-points) to 24 s (bands at 901 k-points) on 16 vCPUs (AMD EPYC), summing to 1.7 min.", "BoltzTraP2, band interpolation and Boltzmann transport, 4 runs (14 atoms): from 4 s (5 bands, 54 irreducible k-points) to 11 s (6 bands, 901 irreducible k-points) on 4 vCPUs (AMD EPYC), summing to 25 s.", "Together these used 28 vCPU-minutes."]}}